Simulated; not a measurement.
{"material": "amorphous SiO₂/largely crystalline HfO₂ with an oxide layer of 50% Ce and 50% Ti", "family": "dipole layers between amorphous silica and largely crystalline hafnia", "design": {"dopant": "Ti", "codopant": "Ce", "share": 50}, "added_cations_1e14_per_cm2": {"Ce": 3.63, "Ti": 3.63}, "method": "Learned potentials made this structure. NEP89 quenched the two films, and PET-MAD relaxed them, and then, with every mass set to 25 u, melted the middle of the stack at 5000 K, held it at 3200 K for 4.5 ps, cooled it to 1400 K in 9 ps and then to 100 K, and relaxed it. r²SCAN at 500 eV (PAW, Γ point, dipole correction) then relaxed it for up to 12 steps, towards 0.12 eV/Å. Atoms tagged 0 stayed where the potentials put them, and those tagged 2 moved as one body. The undoped stacks' and crystalline oxides' values were calculated beforehand in the DFT code, with the same PAW files. A threshold shift is the vacuum step of a blank, which is the same stack with a layer of HfO₂, less this stack's.", "check_against_measurements": "This method missed its check: for six elements, differences between mean shifts were 0.32 V off, where 0.25 was allowed and predicting no change gives 0.44. That supports a large change's direction, and not its size. The other quantities are unchecked. No measured shift was compared for Ce. Measured with Ti alone, in other stacks: about +0.25 V for 1 nm of its oxide (Maeng et al., Applied Physics Letters 96, 082905, 2010).", "limits": "There is no silicon channel, gate metal or fixed charge, and the layer was put at the interface by hand. The potentials have no explicit long-range electrostatics. PET-MAD's energies favour large dipoles more than r²SCAN's do, so it probably exaggerates differences between layers. The slab's free faces can set its gap. The melt's height is fixed by an assumed volume for each oxide, which the added thickness mostly repeats.", "note": "This is one small glass. Its step scatters from glass to glass by 0.6 to 1.2 V, depending on the layer, so only the mean of many is a prediction. A state's shares are as the DFT code divides it among the atoms, and another division would give other shares.", "zero_of_the_shifts": "The blank only adds HfO₂ to HfO₂, which should shift nothing, yet its vacuum step lies 0.26 ± 0.05 V from that of the stack with no layer, for an unknown cause. So the zero of these shifts is unsure by about that much, and those from the blank were mostly more negative than the measured ones.", "threshold_shift_of_all_cells_V": {"mean": -0.348, "standard_error": 0.055, "cells": 124, "mean_from_the_stack_with_no_layer": -0.085}, "r2SCAN": {"vacuum_step_hafnia_less_silica_eV": -1.007, "slab_gap_eV": 1.6, "highest_filled_state_shares": {"O": 0.95, "Si": 0.0, "Hf": 0.05, "Ti": 0.0, "Ce": 0.0}, "lowest_empty_state_shares": {"O": 0.03, "Si": 0.0, "Hf": 0.0, "Ti": 0.0, "Ce": 0.97}, "threshold_shift_V": -0.331, "largest_force_left_eV_per_angstrom": 0.062, "dopants": {"Ce": {"effective_coordination_number": 4.27, "oxygen_bond_angstrom": 2.172, "share_of_its_oxygens_on_Si": 0.29, "share_of_its_oxygens_on_Hf": 0.36}, "Ti": {"effective_coordination_number": 4.31, "oxygen_bond_angstrom": 1.864, "share_of_its_oxygens_on_Si": 0.12, "share_of_its_oxygens_on_Hf": 0.59}}, "Si_O_Si_bridges": 46, "oxygens_on_one_Si": 5, "O_O_bonds": 0}, "structure_from_the_learned_potentials": {"cell_angstrom": [10.5, 10.5, 30.0], "elements": "O Si O O O O Si O O O Si O O O Si O O Si O Si O Si O O O Si O Si Si O Si Si O O O O Si O O O O O Si O O O O O Si Si Si Si O O O O O O O O Si O O Si Si Si O O Si O Si O Hf O O O Hf Hf Hf O O O Hf Hf O O O Hf Hf O O Hf O O O O Hf O O Hf Hf Hf O O O O O O Hf O Hf O O O O O Hf O Hf Hf O Hf O Hf O O O O O O Hf O Hf O O O O O Hf Hf O O O O Ti O Ti O Ce O O O O O O Ti Ce Ti O O Ce O O O O O O Ce", "tags": "101011110110010110111010100010111101110000100001001010100100000101101100222222211122122112121111122112221122211121212121212121212211221212111211111111111111111111111111", "positions_angstrom": [[7.506, 3.258, 13.675], [9.276, 6.598, 9.171], [2.322, 9.674, 11.514], [2.996, 5.014, 5.454], [8.299, 2.581, 11.161], [4.932, 9.767, 11.665], [10.302, 5.026, 13.34], [8.167, 8.389, 12.419], [1.563, 6.036, 7.185], [8.569, 6.331, 10.623], [1.153, 0.209, 11.986], [9.256, 2.443, 7.739], [2.486, 1.594, 9.179], [10.358, 9.786, 12.058], [8.118, 1.306, 7.628], [7.93, 0.023, 11.402], [3.874, 5.419, 12.45], [5.619, 5.34, 8.725], [5.995, 0.677, 13.642], [3.7, 9.167, 10.821], [6.351, 6.534, 12.324], [3.418, 9.474, 7.708], [2.376, 3.721, 10.946], [8.483, 7.932, 8.653], [3.762, 1.475, 12.518], [4.455, 5.193, 6.157], [5.246, 6.572, 5.795], [1.819, 4.564, 6.522], [2.793, 1.798, 13.766], [4.248, 5.209, 7.815], [5.18, 0.743, 12.258], [1.553, 2.627, 10.045], [3.849, 7.81, 18.707], [9.988, 3.558, 12.77], [0.328, 7.123, 9.118], [4.066, 7.556, 10.933], [8.851, 9.915, 12.693], [1.203, 5.462, 12.615], [0.644, 3.569, 9.026], [4.739, 2.2, 7.871], [10.146, 8.079, 6.744], [4.772, 8.794, 7.132], [8.03, 6.856, 12.078], [6.522, 4.073, 8.206], [7.016, 1.912, 6.594], [3.622, 9.763, 9.311], [6.17, 6.789, 8.253], [5.878, 1.641, 11.122], [5.922, 2.996, 7.115], [5.887, 7.631, 6.88], [7.393, 1.336, 10.645], [8.675, 8.676, 7.227], [1.479, 0.839, 13.507], [8.685, 10.321, 7.276], [0.869, 1.527, 11.046], [0.257, 4.085, 6.419], [2.465, 3.141, 7.043], [9.16, 0.783, 18.865], [2.119, 8.528, 7.561], [7.323, 1.287, 9.042], [10.026, 3.853, 7.872], [3.101, 0.407, 6.975], [5.366, 3.873, 5.855], [4.907, 6.27, 11.498], [0.922, 7.451, 7.624], [8.667, 2.631, 12.742], [2.39, 9.875, 16.779], [9.201, 5.213, 8.272], [2.497, 4.492, 12.376], [5.342, 5.301, 10.287], [3.167, 1.871, 7.723], [7.318, 8.254, 6.39], [9.559, 2.467, 23.016], [8.204, 9.471, 24.477], [2.954, 5.966, 24.486], [8.204, 5.966, 24.478], [9.572, 5.966, 23.009], [6.903, 4.214, 24.116], [9.572, 9.468, 23.008], [3.999, 2.467, 20.858], [1.175, 7.629, 15.755], [3.879, 4.184, 18.838], [1.657, 7.716, 24.116], [6.909, 7.717, 24.108], [4.029, 9.469, 20.796], [8.146, 0.731, 22.526], [5.754, 2.469, 24.544], [10.462, 2.472, 19.137], [7.864, 7.743, 20.422], [2.896, 4.209, 22.535], [1.471, 2.53, 20.596], [1.649, 0.719, 24.124], [9.149, 9.492, 14.379], [7.448, 7.071, 15.606], [1.301, 7.766, 18.589], [6.369, 0.75, 18.983], [5.322, 9.469, 19.135], [0.502, 2.467, 24.546], [5.425, 4.214, 22.732], [5.312, 2.467, 19.292], [2.566, 4.246, 20.376], [4.32, 5.967, 23.014], [0.176, 4.214, 22.733], [5.764, 5.972, 24.536], [1.463, 9.429, 20.568], [6.766, 2.471, 20.751], [2.908, 7.719, 22.532], [5.424, 0.721, 22.732], [4.308, 2.468, 23.023], [9.233, 7.713, 18.937], [2.512, 0.718, 20.421], [9.269, 5.987, 20.904], [5.765, 9.465, 24.538], [9.294, 2.427, 20.878], [5.435, 7.718, 22.72], [9.931, 9.484, 16.974], [6.902, 0.72, 24.115], [10.198, 5.846, 17.189], [4.319, 9.468, 23.016], [10.434, 9.534, 19.06], [2.945, 2.47, 24.504], [2.618, 7.765, 20.336], [8.146, 4.208, 22.527], [7.847, 4.217, 20.456], [0.512, 5.97, 24.54], [0.072, 2.643, 16.905], [2.953, 9.47, 24.488], [1.179, 4.258, 18.718], [0.176, 0.721, 22.733], [2.895, 0.73, 22.537], [5.325, 6.006, 19.2], [1.135, 0.746, 18.883], [1.651, 4.214, 24.122], [8.196, 2.469, 24.495], [1.502, 6.019, 20.56], [0.186, 7.718, 22.723], [9.21, 4.213, 19.025], [8.159, 7.719, 22.522], [7.87, 0.732, 20.423], [10.433, 5.982, 19.209], [9.288, 9.508, 20.818], [0.512, 9.464, 24.539], [6.407, 7.738, 18.871], [5.099, 9.966, 16.995], [4.161, 4.162, 16.816], [4.023, 5.999, 20.799], [3.793, 0.576, 16.907], [9.037, 6.064, 13.134], [5.539, 6.537, 15.152], [3.807, 0.748, 18.847], [7.896, 1.462, 16.112], [6.38, 4.202, 18.973], [2.463, 4.457, 16.336], [6.775, 6.0, 20.668], [0.009, 4.918, 14.927], [0.654, 4.361, 16.595], [9.736, 0.719, 15.699], [2.496, 8.082, 16.874], [3.861, 7.602, 15.69], [2.473, 3.387, 13.578], [6.243, 2.214, 15.081], [5.126, 4.24, 15.201], [3.511, 1.471, 15.172], [6.758, 9.463, 20.652], [9.028, 1.141, 13.352], [5.048, 5.764, 17.175], [4.872, 2.408, 17.155], [9.554, 7.573, 15.817]]}, "structure_after_r2SCAN": {"cell_angstrom": [10.5, 10.5, 30.0], "elements": "O Si O O O O Si O O O Si O O O Si O O Si O Si O Si O O O Si O Si Si O Si Si O O O O Si O O O O O Si O O O O O Si Si Si Si O O O O O O O O Si O O Si Si Si O O Si O Si O Hf O O O Hf Hf Hf O O O Hf Hf O O O Hf Hf O O Hf O O O O Hf O O Hf Hf Hf O O O O O O Hf O Hf O O O O O Hf O Hf Hf O Hf O Hf O O O O O O Hf O Hf O O O O O Hf Hf O O O O Ti O Ti O Ce O O O O O O Ti Ce Ti O O Ce O O O O O O Ce", "tags": "101011110110010110111010100010111101110000100001001010100100000101101100222222211122122112121111122112221122211121212121212121212211221212111211111111111111111111111111", "positions_angstrom": [[7.443, 3.536, 13.545], [9.276, 6.598, 9.171], [2.237, 9.733, 11.493], [2.996, 5.014, 5.454], [8.191, 2.748, 11.077], [4.829, 9.911, 11.714], [10.271, 5.251, 13.213], [8.105, 8.532, 12.299], [1.563, 6.036, 7.185], [8.541, 6.364, 10.611], [1.091, 0.294, 11.968], [9.256, 2.443, 7.739], [2.486, 1.594, 9.179], [10.262, 9.922, 12.052], [8.118, 1.306, 7.628], [7.778, 0.211, 11.46], [3.824, 5.516, 12.394], [5.619, 5.34, 8.725], [5.862, 0.999, 13.575], [3.646, 9.248, 10.84], [6.314, 6.656, 12.261], [3.418, 9.474, 7.708], [2.372, 3.826, 10.861], [8.483, 7.932, 8.653], [3.631, 1.67, 12.369], [4.455, 5.193, 6.157], [5.246, 6.572, 5.795], [1.819, 4.564, 6.522], [2.683, 1.993, 13.63], [4.248, 5.209, 7.815], [5.062, 0.936, 12.187], [1.57, 2.663, 10.027], [3.569, 8.234, 18.536], [9.912, 3.818, 12.592], [0.328, 7.123, 9.118], [4.052, 7.651, 10.949], [8.744, 10.074, 12.648], [1.159, 5.674, 12.452], [0.644, 3.569, 9.026], [4.739, 2.2, 7.871], [10.146, 8.079, 6.744], [4.772, 8.794, 7.132], [7.98, 6.991, 12.02], [6.522, 4.073, 8.206], [7.016, 1.912, 6.594], [3.622, 9.763, 9.311], [6.17, 6.789, 8.253], [5.753, 1.78, 11.001], [5.922, 2.996, 7.115], [5.887, 7.631, 6.88], [7.294, 1.486, 10.62], [8.675, 8.676, 7.227], [1.427, 0.953, 13.467], [8.685, 10.321, 7.276], [0.836, 1.609, 11.024], [0.257, 4.085, 6.419], [2.465, 3.141, 7.043], [8.895, 1.192, 18.686], [2.119, 8.528, 7.561], [7.323, 1.287, 9.042], [10.026, 3.853, 7.872], [3.101, 0.407, 6.975], [5.366, 3.873, 5.855], [4.881, 6.346, 11.46], [0.922, 7.451, 7.624], [8.607, 2.869, 12.643], [2.157, 10.309, 16.627], [9.201, 5.213, 8.272], [2.421, 4.65, 12.262], [5.314, 5.342, 10.28], [3.167, 1.871, 7.723], [7.318, 8.254, 6.39], [9.236, 2.908, 22.841], [7.881, 9.912, 24.302], [2.63, 6.408, 24.311], [7.88, 6.408, 24.303], [9.248, 6.407, 22.834], [6.579, 4.656, 23.94], [9.248, 9.909, 22.833], [3.694, 2.906, 20.683], [0.978, 8.005, 15.618], [3.629, 4.61, 18.668], [1.334, 8.158, 23.941], [6.585, 8.159, 23.933], [3.723, 9.907, 20.623], [7.822, 1.172, 22.351], [5.431, 2.91, 24.369], [10.181, 2.877, 18.987], [7.58, 8.163, 20.247], [2.572, 4.65, 22.36], [1.176, 2.963, 20.426], [1.326, 1.16, 23.948], [8.868, 9.758, 14.31], [7.26, 7.37, 15.47], [1.031, 8.194, 18.421], [6.098, 1.175, 18.831], [5.054, 9.889, 19.001], [0.178, 2.908, 24.371], [5.101, 4.656, 22.556], [5.044, 2.897, 19.144], [2.291, 4.669, 20.207], [3.996, 6.408, 22.839], [-0.148, 4.656, 22.558], [5.44, 6.413, 24.361], [1.169, 9.85, 20.41], [6.473, 2.908, 20.588], [2.585, 8.16, 22.357], [5.1, 1.162, 22.557], [3.984, 2.91, 22.848], [8.962, 8.123, 18.752], [2.23, 1.146, 20.248], [8.968, 6.418, 20.718], [5.442, 9.907, 24.363], [8.988, 2.854, 20.696], [5.111, 8.16, 22.545], [9.723, 9.865, 16.82], [6.579, 1.161, 23.94], [9.968, 6.207, 16.994], [3.996, 9.91, 22.841], [10.168, 9.947, 18.918], [2.622, 2.911, 24.329], [2.322, 8.184, 20.173], [7.823, 4.649, 22.352], [7.567, 4.649, 20.276], [0.189, 6.412, 24.365], [-0.165, 3.003, 16.77], [2.63, 9.911, 24.313], [0.936, 4.675, 18.532], [-0.148, 1.163, 22.558], [2.571, 1.172, 22.362], [5.047, 6.433, 19.051], [0.867, 1.158, 18.717], [1.327, 4.655, 23.947], [7.872, 2.91, 24.32], [1.202, 6.437, 20.382], [-0.137, 8.159, 22.548], [8.956, 4.636, 18.852], [7.836, 8.161, 22.347], [7.586, 1.157, 20.25], [10.149, 6.406, 19.033], [8.989, 9.931, 20.641], [0.188, 9.906, 24.364], [6.132, 8.161, 18.714], [4.878, 10.326, 16.875], [3.992, 4.566, 16.673], [3.72, 6.434, 20.625], [3.601, 0.961, 16.764], [9.01, 6.301, 13.11], [5.329, 6.986, 15.032], [3.547, 1.195, 18.679], [7.666, 1.848, 15.989], [6.12, 4.636, 18.785], [2.303, 4.759, 16.183], [6.475, 6.424, 20.509], [-0.014, 5.123, 14.786], [0.491, 4.701, 16.507], [9.508, 1.09, 15.617], [2.286, 8.519, 16.746], [3.642, 8.052, 15.532], [2.304, 3.562, 13.468], [6.05, 2.644, 14.93], [4.994, 4.666, 15.063], [3.463, 1.785, 15.015], [6.469, 9.887, 20.501], [9.02, 1.416, 13.282], [4.804, 6.219, 17.01], [4.7, 2.82, 16.993], [9.365, 7.911, 15.674]]}, "run_times": ["melt and quench of 2 cells with the learned potential PET-MAD, 64 runs (168 atoms): 2,435 to 5,540 s each on 4 vCPUs (AMD EPYC, Intel Xeon).", "r²SCAN relaxation, 128 runs (168 atoms): 388 to 6,854 s each on 16 vCPUs (AMD EPYC, Intel Xeon).", "HSE06 single point, 3 runs (168 atoms): 588 to 840 s each on 16 vCPUs (AMD EPYC)."]}